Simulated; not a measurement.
{"formula": "Sr2Ag2BiSb", "space_group": "P-6m2", "property": "electric field gradients and quadrupole couplings", "method": {"name": "r²SCAN+rVV10", "program": "dft", "known_error": "In our tests on 74 crystals, 83 quadrupole couplings of various elements lay typically 10% from the measured ones, and within 25% four times in five, though small ones can be far off."}, "notes": ["The gradients are for atoms at rest. Vzz is the tensor's principal value of largest size. A coupling is the size of eQVzz/h, for the isotope's tabulated quadrupole moment Q (Stone, IAEA, INDC(NDS)-0833, 2021, and for Bi arXiv:2503.19488). A site's number counts its element's sites in the structure's order. The gradients are calculated with harder PAW data than usual, which can change the gradients at elements other than Bi by about a tenth.", "Spin–orbit coupling is left out, which can move the gradients at and beside Bi and Sb. In our tests it moved some heavy elements' by next to nothing, and Bi's in Bi₂Se₃ by over half."], "caution": "Some of these results are doubtful; see the notes after them.", "structure": {"cell": {"a": 4.821, "c": 8.579}, "sites": [["Sr", "2g", 0, 0, 0.2471], ["Ag", "1c", "1/3", "2/3", 0], ["Ag", "1f", "2/3", "1/3", 0.5], ["Bi", "1d", "1/3", "2/3", 0.5], ["Sb", "1e", "2/3", "1/3", 0]], "relaxed_in": "r²SCAN+rVV10", "starting_structure": "a calculated one from the Open Quantum Materials Database"}, "values": {"sites": {"Sr": {"Vzz_1e21_V_per_m2": 0.32, "asymmetry": 0.0, "isotope": "87Sr", "quadrupole_coupling_size_MHz": 2.32, "highest_NQR_line_MHz": 0.387}, "Ag1": {"Vzz_1e21_V_per_m2": 15.4, "asymmetry": 0.0}, "Ag2": {"Vzz_1e21_V_per_m2": 15.1, "asymmetry": 0.0}, "Bi": {"Vzz_1e21_V_per_m2": -27.2, "asymmetry": 0.0, "Vzz_axis": "along c", "isotope": "209Bi", "quadrupole_coupling_size_MHz": 277, "highest_NQR_line_MHz": 46.2}, "Sb": {"Vzz_1e21_V_per_m2": -15.2, "asymmetry": 0.0, "isotope": "121Sb", "quadrupole_coupling_size_MHz": 199, "highest_NQR_line_MHz": 59.7}}}, "ground_state": {"method": "r²SCAN+rVV10", "program": "dft", "energy_above_hull_meV_per_atom": 4, "magnetic_order": "none"}, "notes_on_the_results": {"notes": ["By Löwdin's projections, Bi's p orbital along the axis of Vzz holds 1.44 electrons, and the two across it 1.30 each on average. These counts move charge from anions to cations, so they compare only between sites with like neighbours, and to about 0.03 electron. In our tests an imbalance of under 0.2 electron followed the gradient poorly.", "At Sr, Ag1, Ag2 and Sb, a coarser mesh of k-points may change the gradient by up to a quarter, or by 0.04 × 10²¹ V/m² where it is small.", "The remaining notes are on the crystal's structure and ground state.", "The crystal's relaxation began in space group P3m1 with 6 atoms in the primitive cell, and ended within 0.03 Å of the higher symmetry of space group P-6m2.", "The ground state's bands, in r²SCAN+rVV10, touch or overlap only slightly, and that functional can close a real gap."]}, "run_times": {"this_property": ["r²SCAN+rVV10 single point with electric field gradients, 2 runs (6 atoms, 800 eV cutoff): 35 s (1,352 k-points) and 56 s (2,890 k-points) on 16 vCPUs.", "r²SCAN+rVV10 single point (6 atoms, 600 k-points): 30 s on 4 vCPUs (AMD EPYC).", "Together these used 26 vCPU-minutes."]}}